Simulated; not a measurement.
{"formula": "MnIrSi", "space_group": "P-62m", "property": "orbital make-up of the electronic states", "method": {"name": "r²SCAN, with Löwdin's projections of the states", "program": "our DFT code", "known_error": "In our tests on 61 crystals, our DFT code and VASP agreed within 0.05 eV on a centre and 1 point on a share nine times in ten, but another choice of orbitals often changes a share by 10 to 60% of itself, and typically moves a centre by 0.1 eV, or by 0.3 for an early metal's d and 0.7 for a metal's p."}, "notes": ["Our DFT code projects the states on free atoms' orbitals, made orthogonal by Löwdin's method, and our own script averages over energy, so counts and shares are approximate.", "A shell's centre is the mean energy of the middle 80% of its filled states, over all its element's atoms, and its marks are the means around their 10% and 90% points. Its count includes its share of the bonds, so a formally empty shell has one too.", "Energies are from the Fermi level, and states are counted down to −12 eV, or −17 for Si 3p. A shell may have gaps between its marks, so its centre is a mean and needn't be a level. Weight in a distant band can pull a mark far out, and the centre too.", "Densities of states are of both spins, and are converged to about 5%, except beside narrow peaks and in dips. Those at the Fermi level are averaged over about 0.1 eV, so beside a steep edge they take in its tail.", "The rest of the states lies in shells that aren't named, such as most elements' outer s, or in no orbital, as between the atoms. Most metals' empty p shells aren't projected on, so their neighbours' counts and shares take in part of that weight.", "These states are calculated without spin–orbit coupling, which would split Ir 5d.", "The remaining notes are on the crystal's structure and ground state.", "r²SCAN can give a metal moments that are too large, or that the real one lacks, and can choose the wrong order.", "r²SCAN's large moments on Mn made several metals' volumes over 5% too large in our tests."], "caution": "The crystal's structure or ground state is in some doubt; see the notes after the results.", "values": {"filled_shells": {"Mn 3d": {"electrons_per_atom": 5.6, "centre_eV": -3.14, "lower_mark_eV": -5.2, "upper_mark_eV": -1.3}, "Ir 5d": {"electrons_per_atom": 8.2, "centre_eV": -3.61, "lower_mark_eV": -6.4, "upper_mark_eV": -1.3}, "Si 3p": {"electrons_per_atom": 3.1, "centre_eV": -4.6, "lower_mark_eV": -7.2, "upper_mark_eV": -1.2}}, "states_at_the_fermi_level_per_eV_per_atom": 0.25, "mean_states_per_eV_per_atom_in_ranges_from_the_fermi_level": {"−1.5 to 0 eV": 0.54, "−0.3 to 0 eV": 0.26, "0 to 0.3 eV": 0.28, "0 to 1.5 eV": 0.43}, "shares_at_the_fermi_level_percent": {"Mn 3d": 37, "Ir 5d": 28, "Si 3p": 21, "the rest": 14}, "states_at_the_fermi_level_per_eV_per_atom_of_its_element": {"Mn 3d": 0.28, "Ir 5d": 0.22, "Si 3p": 0.16}}, "structure": {"cell": {"a": 6.344, "c": 3.624}, "sites": [["Mn", "3f", 0.4094, 0, 0], ["Ir", "3g", 0.741, 0, 0.5], ["Si", "1a", 0, 0, 0], ["Si", "2d", "1/3", "2/3", 0.5]], "relaxed_in": "r²SCAN", "starting_structure": "a calculated one from the Open Quantum Materials Database"}, "ground_state": {"method": "r²SCAN", "program": "our DFT code", "energy_above_hull_meV_per_atom": 36, "magnetic_order": "ferromagnetic"}, "notes_on_the_results": {"notes": ["Within 1.5 eV of the Fermi level the density of states, per eV and atom and averaged over about 0.1 eV, is highest (1.02) at −1.30 eV. Within 1.5 eV of the Fermi level it is lowest (0.24) at −0.10 eV.", "The remaining notes are on the crystal's structure and ground state.", "The crystal lies 36 meV per atom above another structure of this formula, one from the Materials Project in space group Pnma."]}, "run_times": {"this_property": ["Our DFT code, r²SCAN single point with density of states (9 atoms, 490 k-points, 2,592-point k-mesh for the density of states, spin-polarised): 37 s on 16 vCPUs (AMD EPYC)."]}}